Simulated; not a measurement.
{"material": "amorphous SiO₂/largely crystalline HfO₂ with an oxide layer of 75% Ga and 25% Tl", "family": "dipole layers between amorphous silica and largely crystalline hafnia", "design": {"dopant": "Tl", "codopant": "Ga", "share": 75}, "added_cations_1e14_per_cm2": {"Ga": 5.44, "Tl": 1.81}, "method": "Learned potentials made this structure. NEP89 quenched the two films, and PET-MAD relaxed them, and then, with every mass set to 25 u, melted the middle of the stack at 5000 K, held it at 3200 K for 4.5 ps, cooled it to 1400 K in 9 ps and then to 100 K, and relaxed it. r²SCAN at 500 eV (PAW, Γ point, dipole correction) then relaxed it for up to 12 steps, towards 0.12 eV/Å. Atoms tagged 0 stayed where the potentials put them, and those tagged 2 moved as one body. The undoped stacks' and crystalline oxides' values were calculated beforehand in the DFT code, with the same PAW files. A threshold shift is the vacuum step of a blank, which is the same stack with a layer of HfO₂, less this stack's.", "check_against_measurements": "This method missed its check: for six elements, differences between mean shifts were 0.32 V off, where 0.25 was allowed and predicting no change gives 0.44. That supports a large change's direction, and not its size. The other quantities are unchecked. No measured shift was compared for Ga. No measured shift was compared for Tl.", "limits": "There is no silicon channel, gate metal or fixed charge, and the layer was put at the interface by hand. The potentials have no explicit long-range electrostatics. PET-MAD's energies favour large dipoles more than r²SCAN's do, so it probably exaggerates differences between layers. The slab's free faces can set its gap. The melt's height is fixed by an assumed volume for each oxide, which the added thickness mostly repeats.", "note": "This is one small glass. Its step scatters from glass to glass by 0.6 to 1.2 V, depending on the layer, so only the mean of many is a prediction. A state's shares are as the DFT code divides it among the atoms, and another division would give other shares.", "zero_of_the_shifts": "The blank only adds HfO₂ to HfO₂, which should shift nothing, yet its vacuum step lies 0.26 ± 0.05 V from that of the stack with no layer, for an unknown cause. So the zero of these shifts is unsure by about that much, and those from the blank were mostly more negative than the measured ones.", "threshold_shift_of_all_cells_V": {"mean": -0.435, "standard_error": 0.077, "cells": 125, "mean_from_the_stack_with_no_layer": -0.174}, "r2SCAN": {"vacuum_step_hafnia_less_silica_eV": -0.51, "slab_gap_eV": 3.294, "highest_filled_state_shares": {"Si": 0.0, "O": 0.94, "Hf": 0.06, "Ga": 0.0, "Tl": 0.0}, "lowest_empty_state_shares": {"Si": 0.01, "O": 0.44, "Hf": 0.11, "Ga": 0.26, "Tl": 0.19}, "threshold_shift_V": -0.651, "largest_force_left_eV_per_angstrom": 0.074, "dopants": {"Ga": {"effective_coordination_number": 3.98, "oxygen_bond_angstrom": 1.868, "share_of_its_oxygens_on_Si": 0.25, "share_of_its_oxygens_on_Hf": 0.5}, "Tl": {"effective_coordination_number": 3.34, "oxygen_bond_angstrom": 2.617, "share_of_its_oxygens_on_Si": 0.43, "share_of_its_oxygens_on_Hf": 0.43}}, "Si_O_Si_bridges": 45, "oxygens_on_one_Si": 6, "O_O_bonds": 0}, "structure_from_the_learned_potentials": {"cell_angstrom": [10.5, 10.5, 29.0], "elements": "Si Si O O Si O Si O Si Si O O O O O O Si O O Si O O Si O O O O O Si O O O O Si O O Si Si O O Si O Si Si O O Si Si O O O O O O Si O O O O O O O Si O O Si O Si Si O O Si O O O O O O Hf O Hf O O O Hf O O O O O O O Hf O O Hf O O O Hf O Hf Hf Hf Hf O Hf O Hf Hf O Hf O O O O O Hf O O Hf Hf O O Hf Hf O O O O O O O O O Hf Hf O O O Hf O Hf Hf Ga Tl O O O O Ga Tl Ga O Ga Ga O O O O Ga O", "tags": "010100001110000111011110010011111110011000011100010101100011100111101110222111122111211111221222111121221221211221212112212121111211122211211112111111111111111111", "positions_angstrom": [[4.026, 0.804, 6.126], [8.004, 3.919, 11.929], [7.85, 9.579, 5.28], [7.682, 6.856, 9.761], [6.425, 9.243, 6.037], [7.815, 1.216, 8.493], [9.622, 6.257, 5.955], [5.628, 2.714, 8.773], [4.683, 7.913, 10.568], [2.768, 2.596, 10.543], [1.254, 5.543, 11.649], [0.784, 2.546, 5.435], [5.471, 4.987, 5.486], [0.204, 5.222, 5.254], [9.85, 6.064, 7.573], [5.209, 7.614, 9.068], [6.821, 1.962, 9.611], [1.73, 10.097, 9.649], [6.724, 6.075, 7.547], [6.33, 6.459, 8.992], [10.388, 4.396, 9.71], [3.597, 3.931, 10.188], [0.426, 4.195, 11.236], [9.876, 7.841, 5.608], [8.093, 5.905, 5.445], [4.303, 9.474, 10.616], [2.8, 4.302, 5.374], [1.184, 4.244, 7.447], [7.473, 6.957, 11.361], [6.123, 0.853, 10.582], [1.487, 6.346, 9.141], [2.271, 2.05, 9.125], [7.587, 5.472, 11.926], [4.746, 4.052, 9.054], [5.718, 5.149, 9.707], [3.598, 0.368, 7.659], [8.024, 10.09, 8.403], [1.851, 6.724, 10.68], [4.928, 10.394, 12.919], [4.524, 2.376, 5.97], [1.084, 0.961, 5.738], [5.212, 10.276, 5.653], [9.383, 9.387, 5.849], [8.724, 9.497, 11.454], [9.624, 3.822, 12.112], [3.766, 1.586, 11.286], [1.238, 4.073, 5.835], [2.177, 0.593, 8.448], [4.113, 4.438, 7.626], [7.352, 3.438, 13.343], [6.049, 7.687, 5.639], [3.444, 6.917, 10.833], [2.629, 0.649, 5.257], [8.194, 9.575, 9.919], [6.874, 4.403, 14.648], [6.734, 9.429, 7.639], [9.28, 9.691, 7.454], [1.032, 0.646, 7.326], [7.573, 3.016, 10.636], [1.48, 2.973, 11.446], [1.137, 8.07, 11.167], [10.432, 10.447, 5.156], [4.257, 4.004, 6.069], [7.813, 10.232, 12.57], [5.948, 7.57, 11.579], [1.246, 9.688, 11.168], [10.202, 10.156, 11.472], [0.467, 5.274, 8.467], [4.787, 0.339, 11.347], [8.631, 7.926, 11.909], [2.179, 10.273, 12.321], [6.55, 6.152, 5.952], [5.508, 9.778, 23.032], [7.974, 8.359, 21.689], [2.958, 9.902, 23.145], [7.917, 5.554, 15.072], [6.74, 6.337, 19.597], [0.153, 1.138, 21.066], [2.785, 3.158, 18.016], [10.481, 9.93, 23.188], [9.81, 1.355, 22.835], [4.182, 1.778, 17.141], [0.169, 8.139, 21.058], [4.194, 6.604, 19.039], [9.576, 4.693, 22.702], [4.141, 10.37, 18.854], [9.122, 1.042, 17.142], [9.549, 6.489, 18.422], [1.381, 3.055, 19.498], [0.151, 4.879, 20.982], [3.069, 6.56, 23.073], [7.998, 4.507, 21.518], [5.394, 1.48, 19.1], [0.573, 3.018, 22.982], [8.442, 6.385, 23.163], [6.729, 9.964, 21.462], [5.421, 5.099, 14.282], [4.103, 3.02, 19.523], [5.434, 4.804, 21.123], [2.748, 6.392, 17.584], [5.537, 1.303, 21.226], [5.023, 8.449, 18.871], [4.213, 8.242, 22.583], [1.902, 3.014, 21.456], [2.828, 10.377, 17.286], [2.725, 8.269, 21.169], [1.614, 9.965, 21.539], [9.267, 4.36, 17.032], [4.264, 1.055, 22.836], [8.049, 2.767, 17.436], [1.406, 9.96, 19.503], [9.635, 8.034, 22.74], [0.382, 6.445, 23.044], [6.601, 1.066, 17.445], [2.803, 4.807, 21.228], [1.465, 4.681, 17.522], [5.79, 1.746, 23.844], [5.409, 4.923, 19.143], [0.884, 7.343, 16.914], [8.66, 2.965, 23.544], [6.939, 6.334, 21.645], [10.415, 4.618, 18.876], [8.048, 0.875, 22.114], [1.613, 1.56, 17.483], [4.332, 4.942, 22.737], [7.801, 9.82, 17.539], [3.212, 6.32, 15.485], [3.339, 8.403, 17.513], [4.065, 4.7, 17.47], [3.489, 3.019, 22.906], [6.678, 10.2, 19.461], [9.28, 9.653, 18.922], [5.376, 8.384, 20.906], [5.561, 6.771, 23.02], [2.743, 1.151, 21.314], [1.696, 6.469, 21.475], [9.43, 6.241, 16.191], [6.356, 8.484, 17.463], [6.021, 4.298, 23.524], [6.619, 3.256, 18.788], [0.052, 0.963, 18.745], [1.523, 6.597, 19.347], [0.261, 8.174, 18.796], [6.85, 2.812, 22.604], [1.843, 7.108, 14.438], [3.396, 3.83, 14.815], [3.74, 10.475, 15.395], [6.821, 0.234, 15.105], [6.17, 7.973, 14.4], [3.386, 7.783, 13.459], [0.201, 8.858, 15.872], [9.101, 1.313, 14.144], [5.417, 1.045, 15.917], [0.783, 9.827, 17.271], [6.473, 9.585, 13.711], [3.139, 9.66, 13.762], [0.233, 6.285, 14.675], [8.959, 8.426, 16.241], [1.399, 8.955, 14.551], [6.748, 3.244, 15.803], [4.776, 6.876, 14.404], [9.417, 2.773, 19.011]]}, "structure_after_r2SCAN": {"cell_angstrom": [10.5, 10.5, 29.0], "elements": "Si Si O O Si O Si O Si Si O O O O O O Si O O Si O O Si O O O O O Si O O O O Si O O Si Si O O Si O Si Si O O Si Si O O O O O O Si O O O O O O O Si O O Si O Si Si O O Si O O O O O O Hf O Hf O O O Hf O O O O O O O Hf O O Hf O O O Hf O Hf Hf Hf Hf O Hf O Hf Hf O Hf O O O O O Hf O O Hf Hf O O Hf Hf O O O O O O O O O Hf Hf O O O Hf O Hf Hf Ga Tl O O O O Ga Tl Ga O Ga Ga O O O O Ga O", "tags": "010100001110000111011110010011111110011000011100010101100011100111101110222111122111211111221222111121221221211221212112212121111211122211211112111111111111111111", "positions_angstrom": [[4.026, 0.804, 6.126], [8.011, 3.928, 11.938], [7.85, 9.579, 5.28], [7.692, 6.848, 9.756], [6.425, 9.243, 6.037], [7.815, 1.216, 8.493], [9.622, 6.257, 5.955], [5.628, 2.714, 8.773], [4.697, 7.907, 10.561], [2.752, 2.592, 10.52], [1.28, 5.528, 11.626], [0.784, 2.546, 5.435], [5.471, 4.987, 5.486], [0.204, 5.222, 5.254], [9.85, 6.064, 7.573], [5.218, 7.598, 9.062], [6.815, 1.956, 9.62], [1.762, 10.108, 9.66], [6.724, 6.075, 7.547], [6.34, 6.448, 8.996], [10.378, 4.405, 9.703], [3.597, 3.923, 10.188], [0.431, 4.197, 11.224], [9.876, 7.841, 5.608], [8.093, 5.905, 5.445], [4.291, 9.46, 10.56], [2.8, 4.302, 5.374], [1.184, 4.244, 7.447], [7.493, 6.967, 11.356], [6.099, 0.84, 10.566], [1.514, 6.328, 9.125], [2.265, 2.065, 9.091], [7.571, 5.475, 11.912], [4.745, 4.047, 9.055], [5.722, 5.141, 9.705], [3.598, 0.368, 7.659], [8.024, 10.09, 8.403], [1.878, 6.707, 10.665], [4.894, 10.35, 12.87], [4.524, 2.376, 5.97], [1.084, 0.961, 5.738], [5.212, 10.276, 5.653], [9.383, 9.387, 5.849], [8.77, 9.489, 11.427], [9.63, 3.848, 12.099], [3.726, 1.557, 11.251], [1.238, 4.073, 5.835], [2.177, 0.593, 8.448], [4.113, 4.438, 7.626], [7.434, 3.466, 13.388], [6.049, 7.687, 5.639], [3.467, 6.904, 10.837], [2.629, 0.649, 5.257], [8.212, 9.557, 9.904], [7.126, 4.452, 14.728], [6.734, 9.429, 7.639], [9.28, 9.691, 7.454], [1.032, 0.646, 7.326], [7.559, 2.998, 10.667], [1.461, 2.956, 11.416], [1.157, 8.054, 11.127], [10.432, 10.447, 5.156], [4.257, 4.004, 6.069], [7.864, 10.256, 12.512], [5.975, 7.601, 11.57], [1.284, 9.666, 11.174], [10.243, 10.145, 11.441], [0.467, 5.274, 8.467], [4.751, 0.319, 11.312], [8.669, 7.919, 11.893], [2.212, 10.2, 12.354], [6.55, 6.152, 5.952], [5.781, 9.658, 23.097], [8.247, 8.238, 21.754], [3.232, 9.781, 23.21], [8.218, 5.577, 15.06], [7.014, 6.172, 19.644], [0.418, 1.02, 21.123], [3.01, 3.026, 18.105], [10.754, 9.809, 23.253], [10.083, 1.235, 22.9], [4.348, 1.598, 17.252], [0.448, 8.025, 21.125], [4.447, 6.431, 19.082], [9.85, 4.572, 22.767], [4.391, 10.22, 18.986], [9.302, 0.87, 17.253], [9.814, 6.366, 18.511], [1.623, 2.988, 19.586], [0.41, 4.782, 21.047], [3.343, 6.439, 23.138], [8.271, 4.386, 21.583], [5.641, 1.338, 19.148], [0.847, 2.898, 23.047], [8.716, 6.264, 23.228], [7.003, 9.843, 21.527], [5.678, 5.176, 14.423], [4.349, 2.884, 19.593], [5.71, 4.676, 21.181], [2.982, 6.246, 17.64], [5.811, 1.182, 21.291], [5.223, 8.294, 18.953], [4.486, 8.121, 22.648], [2.176, 2.894, 21.521], [2.992, 10.227, 17.494], [2.999, 8.148, 21.234], [1.888, 9.844, 21.604], [9.497, 4.249, 17.11], [4.538, 0.935, 22.901], [8.272, 2.643, 17.462], [1.711, 9.859, 19.548], [9.908, 7.914, 22.805], [0.656, 6.324, 23.109], [6.769, 0.858, 17.401], [3.076, 4.686, 21.293], [1.691, 4.555, 17.576], [6.064, 1.625, 23.909], [5.678, 4.779, 19.204], [1.11, 7.22, 16.95], [8.934, 2.844, 23.609], [7.212, 6.213, 21.71], [10.656, 4.483, 18.952], [8.322, 0.754, 22.179], [1.8, 1.436, 17.62], [4.606, 4.822, 22.802], [8.048, 9.672, 17.726], [3.451, 6.278, 15.56], [3.527, 8.266, 17.644], [4.297, 4.542, 17.502], [3.762, 2.899, 22.972], [6.976, 10.146, 19.532], [9.543, 9.511, 19.091], [5.66, 8.255, 20.963], [5.835, 6.651, 23.085], [3.016, 1.03, 21.38], [1.97, 6.348, 21.54], [9.719, 6.107, 16.264], [6.546, 8.39, 17.549], [6.294, 4.177, 23.589], [6.859, 3.074, 18.826], [0.248, 0.829, 18.851], [1.79, 6.484, 19.408], [0.505, 8.028, 18.871], [7.123, 2.692, 22.669], [2.038, 7.003, 14.517], [3.759, 3.792, 14.93], [3.825, 10.278, 15.496], [6.766, 0.532, 14.818], [6.29, 8.103, 14.434], [3.535, 7.715, 13.505], [0.386, 8.768, 15.957], [9.063, 1.38, 14.144], [5.459, 0.783, 15.983], [0.973, 9.688, 17.375], [6.499, 9.676, 13.629], [3.184, 9.576, 13.795], [0.498, 6.087, 14.728], [9.176, 8.301, 16.389], [1.502, 8.826, 14.571], [7.087, 3.338, 15.912], [4.972, 6.918, 14.481], [9.656, 2.646, 19.058]]}, "run_times": ["melt and quench of 2 cells with the learned potential PET-MAD, 64 runs (162 atoms): 3,101 to 7,456 s each on 4 vCPUs (AMD EPYC, Intel Xeon).", "r²SCAN relaxation, 126 runs (162 atoms): 112 to 1,014 s each on 16 vCPUs (AMD EPYC, Intel Xeon).", "HSE06 single point, 4 runs (162 atoms): 435 to 557 s each on 16 vCPUs (AMD EPYC)."]}